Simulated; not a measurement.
{"formula": "PdSnSe3", "space_group": "C2/m", "property": "lattice thermal conductivity", "of": {"temperature_K": 600}, "method": {"name": "the phonons' Boltzmann equation with three-phonon, four-phonon and isotope scattering, and wave-like tunnelling between branches, on forces from r²SCAN+rVV10", "program": "The DFT code, phono3py 4.13 and FourPhonon 1.3, with our own scripts for the force constants", "known_error": "In our test of r²SCAN+rVV10 near 300 K on 14 crystals of layers or chains, and none of molecules, it was typically a factor of 1.4 from the measured value, and mostly too high."}, "notes": ["The crystal is taken as perfectly ordered, and any mixing of its elements on one kind of site, as in a solid solution, would usually lower the conductivity, and greatly if their masses differ widely.", "The conductivity is a mean over directions, for the perfect lattice as it is at 0 K, whether or not that survives to this temperature.", "The force constants were fitted to the forces in 142 randomly displaced supercells, with Born charges found by perturbation theory with r²SCAN.", "Across weak bonds the value is the least sure: in three layered crystals, other random supercells moved it by 11 to 24%, and the ratio of the best direction to the worst by up to 37%.", "The strongest bonds set the cubic forces' share, which says little of a loosely held atom.", "The carriers' medians are weighted by the heat that each mode carries, and that of the free path needn't be the product of the other two. These medians follow whichever modes still carry the heat, so more scattering can raise them.", "The carriers' speed along a direction is only its part that way, and the figures that name no direction are of the mean.", "Branches are counted from the lowest at each wavevector.", "The phonons' mesh has 1,190 wavevectors, and a listed mode's share of the heat is that of all its equivalent wavevectors together. The modes nearest Γ also stand for the longer waves that the mesh misses, so their shares, and those of the lowest frequencies, depend on the mesh. The four-phonon rates are sampled at random, so the lifetime and share of a mode that is scattered mostly that way can be far off.", "Tunnelling between branches is in the conductivity, and is left out of the shares of the heat and of the medians.", "An element's sites are numbered in the order in which the structure lists them.", "Wavevectors q are in the reciprocal axes of the conventional cell.", "The values leave out spin–orbit coupling."], "caution": "The crystal's structure or ground state is in some doubt; see the notes after the results.", "structure": {"cell": {"a": 15.346, "b": 3.754, "c": 9.606, "beta": 107.01}, "sites": [["Pd", "4i", 0.1212, 0, 0.4732], ["Sn", "4i", 0.4132, 0, 0.1876], ["Se", "4i", 0.1328, 0, 0.9952], ["Se", "4i", 0.3135, 0, 0.3605], ["Se", "4i", 0.4131, 0, 0.701]], "relaxed_in": "r²SCAN+rVV10", "starting_structure": "a calculated one from the Alexandria database"}, "values": {"conductivity_W_per_m_K": 2.3, "conductivity_by_axis_W_per_m_K": {"a": 0.51, "b": 6.1, "c": 0.42}, "isotopically_pure_conductivity_W_per_m_K": 2.4, "conductivity_in_100_nm_grains_W_per_m_K": 2.0, "conductivity_by_axis_within_one_100_nm_grain_W_per_m_K": {"a": 0.41, "b": 5.1, "c": 0.35}, "frequency_below_which_heat_is_carried_in_100_nm_grains_cm-1": {"50%": 54, "90%": 103}, "percent_of_heat_by_the_lowest_three_branches_in_100_nm_grains": 35, "lattice_thermal_diffusivity_mm2_per_s": 1.5, "isochoric_heat_capacity_MJ_per_m3_K": 1.55, "heat_carriers": {"median_free_path_nm": 13, "median_speed_km_per_s": 1.9, "median_lifetime_ps": 6.1, "percent_of_heat_capacity_that_carries_half_the_heat": 4.1}, "heat_carriers_along_the_best_direction": {"median_speed_km_per_s": 2.0, "median_lifetime_ps": 5.7, "percent_of_heat_capacity_that_carries_half_the_heat": 3.8}, "heat_carriers_along_the_worst_direction": {"median_speed_km_per_s": 0.77, "median_lifetime_ps": 13, "percent_of_heat_capacity_that_carries_half_the_heat": 0.37}, "frequency_below_which_heat_is_carried_cm-1": {"50%": 50, "90%": 100}, "percent_of_heat_by_frequency_cm-1": {"0 to 20": 10, "20 to 40": 26, "40 to 60": 23, "60 to 80": 17, "80 to 100": 13, "100 to 120": 7, "over 120": 3}, "percent_of_heat_by_branch": {"1": 11, "2": 16, "3": 13, "4": 4, "5": 4, "6": 7, "7 to 30": 44}, "modes_that_carry_the_most_heat": [{"branch": 3, "at": "q = (1/5, 1/17, 0)", "equivalent_wavevectors": 4, "frequency_cm-1": 24, "speed_km_per_s": 4.1, "lifetime_ps": 23, "percent_of_heat": 1.6}, {"branch": 3, "at": "q = (0, 1/17, 0)", "equivalent_wavevectors": 2, "frequency_cm-1": 23, "speed_km_per_s": 4.2, "lifetime_ps": 24, "percent_of_heat": 1.2}, {"branch": 3, "at": "q = (1/5, 1/17, −1/7)", "equivalent_wavevectors": 4, "frequency_cm-1": 25, "speed_km_per_s": 3.9, "lifetime_ps": 14, "percent_of_heat": 0.9}, {"branch": 3, "at": "q = (0, 1/17, 1/7)", "equivalent_wavevectors": 4, "frequency_cm-1": 26, "speed_km_per_s": 3.7, "lifetime_ps": 14, "percent_of_heat": 0.8}, {"branch": 2, "at": "q = (0, 1/17, 0)", "equivalent_wavevectors": 2, "frequency_cm-1": 10, "speed_km_per_s": 2.0, "lifetime_ps": 56, "percent_of_heat": 0.6}, {"branch": 1, "at": "q = (0, 1/17, 0)", "equivalent_wavevectors": 2, "frequency_cm-1": 6, "speed_km_per_s": 1.3, "lifetime_ps": 120, "percent_of_heat": 0.5}, {"branch": 3, "at": "q = (2/5, 1/17, 0)", "equivalent_wavevectors": 4, "frequency_cm-1": 26, "speed_km_per_s": 3.3, "lifetime_ps": 15, "percent_of_heat": 0.5}, {"branch": 3, "at": "q = (2/5, 1/17, −1/7)", "equivalent_wavevectors": 4, "frequency_cm-1": 27, "speed_km_per_s": 3.4, "lifetime_ps": 12, "percent_of_heat": 0.5}], "heat_capacity_weighted_anharmonic_linewidth_percent_of_frequency": 2.8, "that_linewidth_without_four_phonon_scattering_percent": 1.2, "cubic_forces_at_classical_thermal_displacements_percent_of_harmonic": 26, "four_phonon_percent_of_heat_carrying_phonons_scattering": 27, "tunnelling_percent_of_conductivity": 4}, "ground_state": {"method": "r²SCAN+rVV10", "program": "dft", "energy_above_hull_meV_per_atom": 46, "magnetic_order": "none"}, "notes_on_the_results": {"notes": ["The conductivity would be 60% higher without four-phonon scattering, and 13% lower in the relaxation-time approximation. The rise without four-phonon scattering is more than those collisions' share suggests, partly since it rests on modes with little other scattering, which are sampled coarsely.", "Our own correction for the longest sound waves, which phono3py's mesh samples poorly, gives 4% of the conductivity.", "The grains' walls are taken to scatter every phonon. The conductivity in grains includes 0.10 W/(m K) of tunnelling, which was calculated again with the walls' scattering added to the modes' widths. The values by axis within one grain include tunnelling.", "Tunnelling isn't calculated again for the mean values without four-phonon scattering and with one isotope of each element, but is held at 0.10 W/(m K).", "By the fitted force constants, the lowest optical mode at Γ is 30 cm⁻¹, moving the atoms mostly along a, with 55% of its kinetic energy on Se (33% on Se3 and 21% on Se2) and 43% on Sn; and the lowest mode of the waves that double the cell, at q = (0, 0, 1/2), is 16 cm⁻¹, moving the atoms mostly along a, with 64% of its kinetic energy on Se (32% on Se1 and 17% on Se3) and 34% on Sn. Under 40 cm⁻¹ the fit can be off by tens of cm⁻¹, and can hide a weak instability. A mode can be low because its atoms are heavy, so these shares needn't show which atom is held most loosely.", "A separate calculation of its harmonic spectrum, by frozen waves, found no imaginary mode at its own wavevectors.", "The remaining notes are on the crystal's structure and ground state.", "At its size, the gap in r²SCAN+rVV10 is typically 20 to 40% too narrow, by our tests, and can be under half the real one."]}, "run_times": {"this_property": ["Drawing of randomly displaced supercells: 1 s on 4 vCPUs (AMD EPYC).", "r²SCAN+rVV10 single point, 146 runs: from 9 s (30 atoms, 2×2×2 k-mesh) to 43 s (50 atoms, 18 k-points) on 16 vCPUs (AMD EPYC), summing to 42 min.", "r²SCAN DFPT permittivity and Born charges with their ground state (10 atoms, 96 k-points, further k-points of its own for the field's response): 87 s on 16 vCPUs (AMD EPYC).", "phono3py and FourPhonon, phonon Boltzmann transport with three-phonon scattering and randomly sampled four-phonon processes, after a fit of force constants to given forces (10 atoms, 1,190 three-phonon q-points): 8.2 min on 16 vCPUs (AMD EPYC).", "Together these used 14 vCPU-hours."]}}